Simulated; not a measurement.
{"formula": "TiBO3", "space_group": "C2/c", "property": "surface energy and band edges", "of": {"face": "(1 0 -1)", "termination": "O, with TiBO at 0.79 Å beneath it as cut"}, "method": {"name": "r²SCAN+U (U = 1.4 eV on Ti) on a slab, with HSE06 for the band edges that are marked so", "program": "dft", "known_error": "Magnets with a gap are untested, and on ten faces of other crystals ionisation energies were on average 0.8 eV too low in r²SCAN and 0.4 eV off in HSE06, and up to 1.7 and 1.1 too low. No slab in those tests had a U."}, "notes": ["The slab was started in the crystal's magnetic order, and no other was tried at the face.", "The moments are sizes, for each element's outermost atoms, however deep those lie. Each is within a sphere whose radius is about 0.4 of its atom's shortest bond, so a change in that bond at the face changes the value by that alone.", "The cut breaks 11.6 Ti–O (2.10 Å) bonds per nm², for the two new faces together.", "In the slab's middle, the orbitals that have a U started from the crystal's own filling. Near its faces they went on from a thinner slab's, which had started from that too. The free atoms were slightly shaken. The outer ions' other fillings weren't searched, and one may lie lower.", "The slab is bare and stoichiometric. A learned potential (PET-OMat) chose its cut and starting positions, from which r²SCAN+U relaxed it, with its middle held. A reconstruction may have been missed.", "The remaining notes are on the crystal's structure and ground state.", "r²SCAN+U can choose the wrong magnetic order, or give one to a crystal that really has none.", "A U can give moments to a compound with one d electron that really has none, as it does the metal SrVO₃, and VO₂, whose ions really pair.", "With a U, an order of the d orbitals can distort a crystal far more than it really does."], "caution": "Some of these results are doubtful; see the notes after them.", "structure": {"cell": {"a": 8.184, "b": 4.633, "c": 5.675, "beta": 118.16}, "sites": [["Ti", "4c", 0.25, 0.25, 0], ["B", "4e", 0, 0.2503, 0.25], ["O", "4e", 0, 0.5467, 0.25], ["O", "8f", 0.1458, 0.0997, 0.2514]], "relaxed_in": "r²SCAN+U (U = 1.4 eV on Ti)", "starting_structure": "a measured one from the Crystallography Open Database", "slab": {"atoms": 60, "thickness_A": 16.5, "surface_cell": {"a": 4.63, "b": 7.44, "gamma": 90.0}}}, "values": {"surface_energy_J_per_m2": 0.96, "ionisation_energy_eV": 4.97, "electron_affinity_eV": 3.42, "ionisation_energy_hse06_eV": 5.56, "electron_affinity_hse06_eV": 2.99, "gap_at_face_eV": 1.56, "tensile_surface_stress_averaged_over_directions_N_per_m": 0.6, "outer_atoms_move_out_from_slab_middle_A": {"O": -0.06}, "moment_within_spheres_of_topmost_atoms_μB": {"Ti": 0.7}, "their_moment_within_spheres_in_the_crystal_μB": {"Ti": 0.75}}, "ground_state": {"method": "r²SCAN+U", "program": "dft", "energy_above_hull_meV_per_atom": 0, "magnetic_order": "ferromagnetic", "kind_of_order_is_decided_in_this_method": false}, "notes_on_the_results": {"notes": ["In HSE06 the crystal and the slab may have their open shells in different states, so its band edges are less sure.", "The remaining notes are on the crystal's structure and ground state.", "The crystal's relaxation began in space group R-3c with 10 atoms in the primitive cell, and didn't keep that symmetry.", "The magnetic order is undecided, since the lowest states are too close to rank with confidence.", "The gap depends on the order: in r²SCAN+U and on the same k-points, another state, with opposed spins and no net moment, has a gap that is 0.28 eV wider."]}, "run_times": {"this_property": ["The learned potential PET-OMat, first guess at the structure, which DFT may not use (10 atoms): 8 s on 4 vCPUs (Intel Xeon).", "The learned potential PET-OMat, screening and relaxations of candidate slabs, 3 runs (at most 96 atoms): from 58 s (1 face) to 5.9 min (14 faces) on 16 vCPUs (AMD EPYC), summing to 8.1 min.", "r²SCAN+U relaxation in a fixed cell, 8 runs (spin-polarised): from 22 s (10 atoms, 135 k-points, 6 steps) to 7.0 min (60 atoms, 8 k-points, cell with vacuum, 18 steps) on 16 vCPUs (AMD EPYC), summing to 17 min.", "r²SCAN+U single point, 2 runs (10 atoms, 135 k-points, spin-polarised): 17 to 22 s each on 4 vCPUs (AMD EPYC).", "r²SCAN+U single point, 9 runs (spin-polarised): from 10 s (20 atoms, 75 k-points) to 2.8 min (60 atoms, 24 k-points, cell with vacuum) on 16 vCPUs (AMD EPYC), summing to 8.2 min.", "r²SCAN+U single point with band energies, 2 runs (60 atoms, 15 k-points, bands at 29 k-points, spin-polarised, cell with vacuum): 1.7 to 1.9 min each on 16 vCPUs (AMD EPYC).", "r²SCAN+U single point with band energies (10 atoms, 72 k-points, bands at 1 k-point, spin-polarised): 11 s on 4 vCPUs (AMD EPYC).", "HSE06 single point with band energies (10 atoms, 72 k-points, bands at 2 k-points, spin-polarised): 26 s on 16 vCPUs (AMD EPYC).", "HSE06 single point, with its SCF unconverged (40 atoms, 6 k-points, spin-polarised, cell with vacuum): 2.4 min on 16 vCPUs (AMD EPYC).", "HSE06 single point, 2 runs (40 atoms, 6 k-points, spin-polarised, cell with vacuum): 43 to 59 min each on 16 vCPUs (AMD EPYC).", "Together these used 38 vCPU-hours.", "These runs were for 3 cuts of its faces together."]}}